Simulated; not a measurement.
{"property": "capture of carriers at a defect's level", "host": "silicon", "formula": "Si", "space_group": "Fd-3m", "defect": "S on a site of Si next to an interstitial O", "symbol": "S_Si–O_i", "level": "(+1/0)", "method": "Every value is calculated by DFT, and not measured, in our plane-wave PAW DFT code. Each is under its method's name: the screened hybrid HSE06; DD-r²SCAN, which is r²SCAN with a share of 1/ε∞ = 0.089 of unscreened exact exchange; the middle-range hybrid HISS; or plain r²SCAN, whose gap is too narrow. The cell has 216 sites, on r²SCAN's lattice, with a shifted 2×2×2 k-mesh and smooth cutoffs centred on 510 eV (HSE06 and HISS) and 540 eV (DD-r²SCAN and r²SCAN). Each charge's start came from a search of many sites, shapes and spins in r²SCAN and HSE06, on an earlier build. HSE06 relaxed those starts. To find two states that a downhill path joins, one charge's structure is then given the other charge and relaxed. Each method relaxed both states at those spins, and followed each along the line through the minima, with closed shells kept unpolarised. Lower electronic states were searched for at both minima's structures, and not at the other points. The points take a looser SCF tolerance than the default, which moved a test's energy by under 0.2 meV. Where the carrier leaves its orbital on the defect, the difference of the two curves is extended as a straight line. Levels have Kumagai and Oba's correction (Phys. Rev. B 89, 195205), and count from that method's own band edges. Cross-sections follow Alkauskas, Yan and Van de Walle (Phys. Rev. B 90, 075202), on each method's anharmonic curves. All take HSE06's electron–phonon coupling with the bands within 26 meV of the edge, uncorrected for the cell's charge, and a point charge's Sommerfeld factor at HSE06's harmonic mean mass. That analysis is by our own code. There is no spin–orbit coupling, dispersion term, vibrational entropy or narrowing of the gap by vibrations.", "lab_check": {"result": "This kind missed most of the marks that were set before it was compared with measurements. Only its levels passed. The figures are HSE06's, mostly for Si, Ge and GaN, and no gate oxide or silicon nitride was checked.", "levels": "Passed in HSE06 and DD-r²SCAN, and missed in the other two. 55 of 57 were found, and missed by 0.13 eV on average (10% of the gap), and by up to 0.67. DD-r²SCAN's missed by 0.13, HISS's by 0.18 and r²SCAN's by 0.28. Differences within a host missed by 0.14 eV, which is 90% of their mean size, though those over 0.2 eV had the right sign in 93% of pairs. The only three in oxides (Ga₂O₃ and ZnO) were all about 0.4 eV too shallow (34 to 71% of their depth). HSE06's gaps of GaN and AlN are 8% too narrow, and the other hybrids' 5 to 16% too wide. Oxides' gaps may be further off.", "relaxation_energies": "Missed. 20 were too large by 0.17 eV on average (53% of the measured mean), as an offset and not a factor, and the other hybrids' were larger still. In GaN about 0.07 eV of that comes from how the measured ones are defined. Changes within a host were good to 28%, and those over 0.1 eV had the right sign in 96% of pairs. Ten phonon energies were 37% too low, largely as they leave out the ions beyond the cell.", "light": "Missed. All 16 energies were too low, by 0.45 eV on average (17%; DD-r²SCAN's missed by 12% and HISS's by 11%) and by up to 1.3 in ZnO, though changes over 0.2 eV within a host all had the right sign. Ten widths in GaN were within 11% on average, but their order was unreliable.", "cross_sections": "Missed badly. 30 of 44 got a value. The 16 that release under three times their relaxation energy were off by a median factor of 10, and by up to 10⁵. The other 14 were off by a median factor of about 6,000, and by up to 10¹⁰ or more, nearly all too low, as were all 7 at attractive centres.", "barriers": "Missed. The cross-sections' own had a value for only 11, which missed by 0.02 eV on average, or as much as their size. Of the 16 classical barriers on the curves, 8 were under 0.1 eV, and the rest were 0.12 to 2.3 eV. So a high barrier or a small cross-section here doesn't show that the real capture is slow."}, "known_error": "A random sample, of 69 levels of 25 defects, was repeated in HSE06 in a cell about twice as large, at one k-point. In gaps over 2 eV the levels moved by 0.3% of the gap on average, the relaxation energies by 1.5% of their mean and the barriers by 5% of theirs. In narrower gaps those were 1.3%, 7% and 27%, the last mostly in a few cases. Cross-sections typically moved under twofold, but at worst by over 10⁵ (in Ge). By the later, fuller set of those repeats, about one in nine distances between the minima, and one in seven Huang–Rhys factors, moved by 10% or more. Searching 26 crossings in all coordinates changed their barriers by about 20% of their mean, and lowered 5 by over 0.1 eV. In a small cell, VASP's HSE06 repeated 172 sums of the two relaxation energies to 0.3% of their mean in the wider gaps, and to 0.5% in the narrower. In one more it ended in another electronic state, and was 55% higher. A barrier that rests on an extended curve is rough. Searching 61 defects again, with three times the random moves, found a lower state at 7 of their 183 stable charges (4%).", "definitions": "Q is the mass-weighted distance along the straight line from the higher charge's minimum (x = 0) to the lower's (x = 1). A charge's relaxation energy is its energy at the other's structure above its own minimum. Its phonon energy is from the cell's curvature along Q about that minimum, and its Huang–Rhys factor counts the phonons in its relaxation. A barrier on the curves is the least classical energy at which the two states meet, with the carrier at its band's edge. Tunnelling or a crossing off the line can make a real activation energy far lower, and a repulsive centre's field adds to it. Marcus's is (released − λ)²/4λ, for the mean relaxation energy λ, where the two are within twofold. A capture is inverted if it releases more than the final charge's relaxation energy. Light's energies are vertical ones, between the level and that band's edge. They're given where they lie in the gap and both charges keep the carrier on the defect, and don't show that it glows. A width is at half height, for a Gaussian. It takes one vibration along the line for all those in the cell, and so is narrower than they would give wherever soft and stiff ones both take part. A cross-section is for direct capture by many phonons alone, into one final structure, and is the coefficient over √(3kT/m), with the density-of-states mass. It leaves out capture through excited or hydrogen-like states, other vibrations, Auger capture and light, so a real one can be far larger. The carrier is taken to be in its band, though many oxides trap holes by themselves. A host's atom between the sites, with an empty site beside it, has sometimes just swung aside by about 1 Å, with its bonds whole. A small v is a vacancy.", "notes_with_values_in_HSE06_unless_they_name_another_method": ["Some of these results are doubtful; see the notes after them."], "band_gap_eV": {"HSE06": 1.14, "DD-r²SCAN": 1.15, "HISS": 1.42, "r²SCAN": 0.77}, "level_above_valence_band_eV": {"HSE06": 1.02, "DD-r²SCAN": 0.91, "HISS": 1.36, "r²SCAN": 0.67}, "distance_between_the_minima_u½Å": {"HSE06": 0.73, "DD-r²SCAN": 2.47, "HISS": 0.9, "r²SCAN": 1.9}, "longest_move_of_an_atom_Å": {"HSE06": 0.07, "DD-r²SCAN": 0.24, "HISS": 0.08, "r²SCAN": 0.17}, "states": [{"charge": 1, "net_spin_μB": 1, "structure_in_HSE06": "One O lies between the sites, with 2 Si at 1.60 to 1.64 Å. One S lies 0.35 Å from a 4-fold site of Si, with 3 Si at 2.25 to 2.36 Å and 1 O at 2.81 Å. Those two atoms are 2.81 Å apart. Of the host's other atoms, these have drawn apart: Si–Si from 2.36 to 3.14 Å.", "relaxation_energy_eV": {"HSE06": 0.04, "DD-r²SCAN": 0.24, "HISS": 0.05, "r²SCAN": 0.07}, "phonon_energy_meV": {"HSE06": 25, "DD-r²SCAN": 26, "HISS": 23}, "Huang_Rhys_factor": {"HSE06": 1.5, "DD-r²SCAN": 9.3, "HISS": 2.2}}, {"charge": 0, "net_spin_μB": 0, "structure_in_HSE06": "One O lies between the sites, with 2 Si at 1.61 to 1.63 Å. One S lies 0.31 Å from a 4-fold site of Si, with 4 Si at 2.26 to 2.85 Å and 1 O at 2.79 Å. Those two atoms are 2.79 Å apart. Of the host's other atoms, these have drawn apart: Si–Si from 2.36 to 3.15 Å.", "relaxation_is_a_rough_one_from_an_extended_curve_in": "DD-r²SCAN", "relaxation_energy_eV": {"HSE06": 0.03, "DD-r²SCAN": 0.16, "HISS": 0.03, "r²SCAN": 0.04}, "phonon_energy_meV": {"HSE06": 21, "DD-r²SCAN": 16, "HISS": 18}, "Huang_Rhys_factor": {"HSE06": 1.4, "DD-r²SCAN": 9.7, "HISS": 1.7}}], "electron_capture": {"reaction": "S_Si–O_i(+1) + e⁻ → S_Si–O_i(0)", "centre": "attractive", "energy_released_eV": {"HSE06": 0.12, "DD-r²SCAN": 0.24, "HISS": 0.07, "r²SCAN": 0.11}, "barrier_rests_on_an_extended_curve_in": "DD-r²SCAN", "barrier_on_the_curves_eV": {"HSE06": 0.18, "DD-r²SCAN": 0.02, "HISS": 0.03}, "Marcus's_barrier_eV": {"HSE06": 0.06, "DD-r²SCAN": 0.0, "HISS": 0.0, "r²SCAN": 0.01}, "emitted_light_eV": {"HSE06": 0.09, "r²SCAN": 0.07}, "its_width_at_0_K_eV": {"HSE06": 0.06}, "absorbed_light_that_frees_the_carrier_eV": {"HSE06": 0.16, "DD-r²SCAN": 0.48, "HISS": 0.12, "r²SCAN": 0.17}, "no_cross_section": "No usable electron–phonon coupling was obtained."}, "hole_capture": {"reaction": "S_Si–O_i(0) + h⁺ → S_Si–O_i(+1)", "centre": "neutral", "energy_released_eV": {"HSE06": 1.02, "DD-r²SCAN": 0.91, "HISS": 1.36, "r²SCAN": 0.67}, "barrier_rests_on_an_extended_curve_in": "HSE06 and HISS", "barrier_on_the_curves_eV": {"HSE06": "over 2.5", "DD-r²SCAN": "not found, as the level stops moving", "HISS": 1.62}, "Marcus's_barrier_eV": {"HSE06": "over 2.5", "DD-r²SCAN": 0.62, "HISS": "over 2.5", "r²SCAN": 1.78}, "emitted_light_eV": {"HSE06": 0.98, "DD-r²SCAN": 0.66, "HISS": 1.3, "r²SCAN": 0.6}, "its_width_at_0_K_eV": {"HSE06": 0.07, "HISS": 0.09}, "absorbed_light_that_frees_the_carrier_eV": {"HSE06": 1.05, "HISS": 1.39, "r²SCAN": 0.71}, "doubts_on_the_cross_section": "In HSE06 the capture releases over three times its relaxation energy, where one vibration gives far too little, and other routes usually take over.", "direct_multiphonon_cross_section_at_300_K_cm²": {"HSE06": "under 1e-24", "HISS": "under 1e-24"}, "in_HSE06": {"coupling_eV_per_u½Å": 0.0066, "coupling_taken_at": "S_Si–O_i(0)", "Sommerfeld_factor_at_300_K": 1.0}}, "agreement_between_methods": {"the_level_lies": {"in the gap's upper half": "HSE06, DD-r²SCAN, HISS and r²SCAN"}, "the_lower_barrier_on_the_curves_is": {"the electron's": "HSE06 and HISS"}, "the_electron's_capture_is": {"inverted": "HSE06, DD-r²SCAN, HISS and r²SCAN"}, "the_hole's_capture_is": {"inverted": "HSE06, DD-r²SCAN, HISS and r²SCAN"}, "range_of_λ_among_the_hybrids_as_percent_of_its_mean": 183}, "atoms_in_HSE06": {"orbital_that_takes_the_carrier": "By Löwdin's projections at x = 0.5 and one k-point, which can make like atoms differ, it has 33% on Si5 (mostly p), 7% on Si4 (mostly p) and 6% on S1 (mostly s), and 16% on the half of the atoms that is furthest from the defect.", "bonds_and_near_distances_that_change_most_Å_from_+1_to_0": ["Si4–S1 2.358 → 2.429", "Si4–Si11 2.372 → 2.352", "Si4–Si9 2.393 → 2.373", "Si12–Si5 2.318 → 2.303", "Si3–Si10 2.370 → 2.355", "Si1–Si8 2.351 → 2.339"], "columns": "atom | place at x = 0, in Å from the defect's middle | move to x = 1, in Å | moments at x = 0 and 1, in μB", "nearest_atoms": ["S1 | -1.04 -0.08 0.94 | 0.05 -0.02 0.04 | 0.08 0.00", "O1 | 1.04 0.08 -0.94 | -0.02 0.01 0.00 | 0.00 0.00", "Si1 | 0.31 1.32 -0.24 | -0.01 0.01 0.02 | 0.02 0.00", "Si2 | 2.14 -0.56 -1.97 | -0.01 0.01 0.01 | 0.00 0.00", "Si3 | -2.28 1.18 2.33 | 0.02 0.01 0.00 | 0.02 0.00", "Si4 | -2.17 -1.60 -0.47 | -0.01 -0.04 -0.01 | 0.02 0.00", "Si5 | 0.78 -1.84 2.44 | -0.03 0.01 -0.01 | 0.41 0.00", "Si6 | 0.64 -1.76 -3.28 | 0.00 0.00 0.01 | 0.00 0.00", "Si7 | 3.44 -1.77 -0.47 | -0.01 0.00 0.01 | 0.00 0.00", "Si8 | 1.90 2.48 1.03 | 0.01 0.01 -0.01 | 0.00 0.00", "Si9 | -0.71 -2.97 -1.77 | -0.01 -0.01 -0.01 | 0.00 0.00", "Si10 | -0.77 2.43 3.66 | 0.00 0.01 0.00 | 0.00 0.00", "Si11 | -3.46 -2.99 0.95 | 0.00 -0.01 -0.01 | 0.00 0.00", "Si12 | -0.75 -3.05 3.68 | 0.01 0.00 0.00 | 0.04 0.00"]}, "curves_in_HSE06": {"columns": "x | Q in u½Å | the cell's energy in eV above its own minimum, of S_Si–O_i(+1) | of S_Si–O_i(0). Brackets mark a point that the curve leaves out, as one charge's electrons are changing their state there or before it, and a dash one that wasn't obtained.", "points": ["-6.97 | -5.09 | 2.640 | (2.865)", "-5.35 | -3.91 | 1.432 | (1.628)", "-3.68 | -2.69 | 0.630 | 0.794", "-1.91 | -1.40 | 0.156 | 0.273", "0.00 | 0.00 | 0.000 | 0.029", "0.25 | 0.18 | 0.002 | 0.016", "0.50 | 0.37 | 0.009 | 0.007", "0.75 | 0.55 | 0.021 | 0.002", "1.00 | 0.73 | 0.037 | 0.000", "3.23 | 2.36 | 0.328 | 0.131", "5.79 | 4.23 | 0.935 | 0.621", "8.03 | 5.87 | (1.892) | 1.477", "9.89 | 7.23 | (3.220) | 2.695"]}, "host_crystal": {"primitive_cell_Å": ["0.0000 2.7221 -2.7221", "-2.7221 -2.7221 0.0000", "0.0000 2.7221 2.7221"], "supercell_matrix": [[-3, -6, -3], [-3, 0, 3], [-3, 0, -3]], "nearest_image_Å": 16.3, "means_over_directions_in_HSE06": {"optical_permittivity": 11.22, "static_permittivity": 11.2}, "masses_of_one_band_and_valley_in_HSE06": {"electron": {"density_of_states": 0.32, "harmonic_mean": 0.26}, "hole": {"density_of_states": 0.57, "harmonic_mean": 0.22}}}, "notes_on_the_results": {"notes_with_values_in_HSE06_unless_they_name_another_method": ["This S_Si–O_i(0) lies 0.20 eV above the lowest that was found at that charge, and so is metastable. The level between the two charges' lowest states is at 0.82 eV from the valence band's edge.", "In DD-r²SCAN the level stops moving along the line before it reaches the valence band. An excited state, which an extended curve may follow, or other motions could still take it there, so this doesn't show that holes are captured slowly.", "In DD-r²SCAN the curves leave out one or more points at or between the minima, from where the energy or slope breaks from their trend, so barriers beyond that are less sure.", "In r²SCAN the two states didn't keep one localised orbital and their own minima along the line, so there are no curves."]}, "run_times": ["HSE06 relaxation and search for lower electronic states in our DFT code, 4 runs (217 atoms): 52 to 104 s each on one H100.", "HSE06 in our DFT code: both charges' relaxations, the points of both curves, and the searches for lower electronic states (217 atoms): 673 s on one H100.", "HSE06 relaxation of the perfect supercell, and band edges in the primitive cell, in our DFT code (216 atoms): 22 s on one H200.", "HSE06 electron–phonon couplings with the band edges in our DFT code (217 atoms): 243 s on one H100.", "DD-r²SCAN in our DFT code: both charges' relaxations, the points of both curves, and the searches for lower electronic states (217 atoms): 1,376 s on one H100.", "DD-r²SCAN relaxation of the perfect supercell, and band edges in the primitive cell, in our DFT code (216 atoms): 25 s on one H200.", "HISS in our DFT code: both charges' relaxations, the points of both curves, and the searches for lower electronic states (217 atoms): 718 s on one H100.", "HISS relaxation of the perfect supercell, and band edges in the primitive cell, in our DFT code (216 atoms): 36 s on one H200.", "r²SCAN in our DFT code: both charges' relaxations, the points of both curves, and the searches for lower electronic states (217 atoms): 4,742 s on 32 vCPUs (AMD EPYC 9755).", "r²SCAN relaxation of the perfect supercell, and band edges in the primitive cell, in our DFT code (216 atoms): 52 s on 32 vCPUs (AMD EPYC)."]}